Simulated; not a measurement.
{"formula": "La5Sc4Ga4", "space_group": "I4/m", "property": "plasma frequency and Fermi velocity", "method": {"name": "r²SCAN", "program": "The DFT code and BoltzTraP2 26.3.1", "known_error": "In our tests on 28 metals, its plasma frequencies missed the measured ones by 13% in the median and were mostly too high, most of all in the magnets Fe and FeSn, at 1.7 and 2.6 times the measured."}, "notes": ["BoltzTraP2 interpolated the bands from 294 irreducible k-points. The sums over the Fermi surface are at 300 K, without spin–orbit coupling. The plasma frequency is Drude's, unscreened. All electrons are taken to have one mean free path λ, which isn't calculated. Correlations that make electrons heavier are left out.", "These are the figures of the magnetic order that is given, and can change much with that order.", "The remaining notes are on the crystal's structure and ground state.", "r²SCAN can give a metal moments that are too large, or that the real one lacks, and can choose the wrong order."], "caution": "The crystal's structure or ground state is in some doubt; see the notes after the results.", "structure": {"cell": {"a": 12.571, "c": 4.575}, "sites": [["La", "2a", 0, 0, 0], ["La", "8h", 0.2965, 0.3664, 0], ["Sc", "8h", 0.1043, 0.5788, 0], ["Ga", "8h", 0.0569, 0.2587, 0]], "relaxed_in": "r²SCAN", "starting_structure": "a calculated one from the Alexandria database"}, "values": {"plasma_frequency_eV": 1.82, "rms_fermi_velocity_1e5_m_per_s": 2.04, "resistivity_times_mean_free_path_1e-16_ohm_m2": 36.0, "lowest_plasma_frequency_eV": 1.39, "highest_plasma_frequency_eV": 2.46, "resistivity_times_mean_free_path_along_best_axis_1e-16_ohm_m2": 21.1, "resistivity_times_mean_free_path_along_worst_axis_1e-16_ohm_m2": 55.8, "spin_polarisation_of_current_percent": 32}, "ground_state": {"method": "r²SCAN", "program": "dft", "energy_above_hull_meV_per_atom": 51, "magnetic_order": "ferromagnetic", "kind_of_order_is_decided_in_this_method": false}, "notes_on_the_results": {"notes": ["The plasma frequency is 1.39 eV in the ab plane and 2.46 along c, with a root mean square of 1.82.", "The resistivity times λ is 55.8 × 10⁻¹⁶ Ω m² in the ab plane and 21.1 along c, with a harmonic mean of 36.0.", "The mean plasma frequency is 1.48 eV for the majority spin and 1.06 eV for the minority spin, which add in squares. In these sums the two spins have 0.62 and 0.22 states per eV and atom, with root-mean-square velocities of 1.93 and 2.32 × 10⁵ m/s. With one relaxation time, the current's spin polarisation is 32%, in favour of the majority spin.", "The remaining notes are on the crystal's structure and ground state.", "The magnetic order is undecided, since the lowest states are too close to rank with confidence."]}, "run_times": {"this_property": ["r²SCAN single point with band energies, 5 runs (13 atoms, 324 k-points, spin-polarised): from 40 s (bands at 50 k-points) to 1.8 min (bands at 320 k-points) on 16 vCPUs (AMD EPYC), summing to 6.0 min.", "BoltzTraP2, band interpolation and Boltzmann transport, 3 runs (13 atoms): from 5 s (18 bands, 50 irreducible k-points) to 5 s (17 bands, 294 irreducible k-points) on 4 vCPUs (AMD EPYC), summing to 15 s.", "Together these used 97 vCPU-minutes."]}}